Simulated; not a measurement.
{"formula": "MgHgPtO4", "space_group": "Imma", "property": "relaxed structure and formation energy", "method": {"name": "r²SCAN", "program": "our DFT code", "known_error": "On oxides and halides in our tests, it missed measured formation enthalpies by 0.07 eV per atom and volumes by 1% on average. Its competing phases and elements may have used any of our builds. Put on one zero, their energies agreed within 0.13 meV per atom in nine of ten, but about one magnetic run in fifty ended in another state."}, "notes": ["A learned potential took the relaxation's first steps, and DFT finished it. No distortion of lower symmetry was looked for, except any that an order of spins or orbitals brings, so the crystal may be unstable against one.", "The values with spin–orbit coupling rest on a further run, with no atom moved. All the others leave it out. In our tests on six compounds, our DFT code and VASP differed by 0.01 eV per atom on average in the coupling's effect on the formation energy.", "The hull is built from a list of measured and predicted phases of these elements, in the same method. Most of those were relaxed by a learned potential and then loosely by DFT, which in a few left the potential's cell as it was.", "In our tests the cohesive energies of 22 transition metals missed by 0.4 eV per atom on average, and a compound carries its elements' errors in proportion.", "A label such as O1 counts that element's sites, in the structure's order.", "Our list of phases has no other structure of this formula, so none was compared.", "In our tests on compounds of Rh, Ir, Pd, Pt or Au with oxygen or a halogen, the gap in r²SCAN was typically 30 to 50% narrower than HSE06's, which may itself be too wide."], "values": {"formation_energy_eV_per_atom": -1.259, "energy_above_hull_meV_per_atom": 0, "cohesive_energy_eV_per_atom": 4.0, "band_gap_eV": 1.19, "gap_is_direct": true, "least_direct_gap_eV": 1.19, "density_g_per_cm3": 9.19, "volume_Å3_per_atom": 12.49, "magnetic_order": "none", "formation_energy_with_spin_orbit_eV_per_atom": -1.273, "band_gap_with_spin_orbit_eV": 1.2, "least_direct_gap_with_spin_orbit_eV": 1.2, "dimensions_of_bonding": 3, "is_polar": false, "nearest_neighbours_Å": {"Pt–O": 2.03, "Mg–O": 2.05, "Hg–O": 2.14}, "neighbours": {"Mg": "6 O (4 at 2.05 and 2 at 2.14 Å) [MgO₆ octahedron, angles 79 to 101°]", "Hg": "4 O (2 at 2.14 and 2 at 2.33 Å) [HgO₄ tetrahedron, angles 102 to 122°]", "Pt": "6 O (2 at 2.03 and 4 at 2.05 Å) [PtO₆ octahedron, angles 77 to 103°]", "O1": "1 Pt at 2.03 Å, 2 Mg at 2.05 Å and 1 Hg at 2.14 Å", "O2": "2 Pt at 2.05 Å, 1 Mg at 2.14 Å and 1 Hg at 2.33 Å"}, "shortest_distances_of_other_pairs_Å": {"Mg–Mg": 3.09, "Mg–Pt": 3.14, "Pt–Pt": 3.2, "Hg–Pt": 3.44, "Hg–Hg": 3.51, "Mg–Hg": 3.65}, "lowest_mixture_of_other_formulas": [{"formula": "Mg2PtO4", "space_group": "C2", "share_of_atoms": 0.5, "formation_energy_eV_per_atom": -2.009, "structure_is_by_analogy": true}, {"formula": "Hg2Pt3O8", "space_group": "R-3m", "share_of_atoms": 0.309, "formation_energy_eV_per_atom": -0.571, "structure_is_by_analogy": true}, {"formula": "HgO", "space_group": "Pnma", "share_of_atoms": 0.191, "formation_energy_eV_per_atom": -0.403, "structure_is_from": "the Materials Project"}], "energy_above_that_mixture_meV_per_atom": -1}, "structure": {"cell": {"a": 6.183, "b": 6.396, "c": 8.844}, "sites": [["Mg", "4c", 0.25, 0.25, 0.25], ["Hg", "4e", 0, 0.25, 0.6557], ["Pt", "4a", 0, 0, 0], ["O", "8h", 0, 0.0424, 0.2275], ["O", "8i", 0.2061, 0.25, 0.01]], "relaxed_in": "r²SCAN", "before_relaxation": {"source": "a guess, made by putting other elements into another crystal's structure, and relaxing or resizing it with learned potentials", "space_group": "Imma", "cell": {"a": 6.199, "b": 6.405, "c": 8.872}, "sites": [["Mg", "4c", 0.25, 0.25, 0.25], ["Hg", "4e", 0, 0.25, 0.6583], ["Pt", "4a", 0, 0, 0], ["O", "8h", 0, 0.0429, 0.2267], ["O", "8i", 0.2065, 0.25, 0.0095]]}}, "notes_on_the_results": {"notes": ["Through its 6 O, Mg shares edges with 2 Mg and 4 Pt, and corners with 6 Hg. Through its 4 O, Hg shares corners with 6 Mg and 6 Pt. Through its 6 O, Pt shares edges with 4 Mg and 2 Pt, and corners with 6 Hg.", "The formation energy is relative to hcp Mg, solid Hg, fcc Pt and O₂ molecules.", "The relaxed crystal is itself among the listed phases, one built by analogy with a form of MgZnPtO₄.", "No moments survive from a start with parallel spins.", "The band gap is direct, at the zone-boundary point k = (0, 0, 1). Here k is in the reciprocal axes of the conventional cell."]}, "run_times": {"relaxation_and_ground_state": ["The learned potential PET-MAD, first guess at the structure, which DFT may not use (14 atoms): 15 s on 4 vCPUs (AMD EPYC).", "Our DFT code, r²SCAN single point, 3 runs (14 atoms): from 6 s (45 k-points) to 17 s (6×6×6 k-mesh) on 4 vCPUs, summing to 37 s.", "Our DFT code, r²SCAN relaxation (14 atoms, 4×4×4 k-mesh, 7 steps): 17 s on 4 vCPUs (AMD EPYC).", "Our DFT code, r²SCAN single point with band energies, 2 runs (14 atoms, 4×4×4 k-mesh): 8 s (bands at 4 k-points) and 16 s (bands at 76 k-points) on 4 vCPUs.", "Our DFT code, r²SCAN+SOC single point with band energies (14 atoms, 45 k-points, bands at 8 k-points): 8 s on 16 vCPUs (AMD EPYC).", "Together these used 8.3 vCPU-minutes."]}}